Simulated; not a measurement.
{"formula": "CsInO2", "space_group": "I-42d", "property": "band gap", "method": {"name": "HSE06, without phonons or spin–orbit coupling, but for the values that name the coupling", "program": "dft", "known_error": "In our tests on 31 oxides and halides of Zn, Cd, Ga, In, Ge, Sn or Sb, HSE06's gap was nearly always narrower than the measured one, by 0.55 eV on average."}, "structure": {"cell": {"a": 6.335, "c": 8.382}, "sites": [["Cs", "4a", 0, 0, 0], ["In", "4b", 0, 0, 0.5], ["O", "8d", 0.374, 0.25, 0.125]], "relaxed_in": "r²SCAN", "starting_structure": "a calculated one from the Alexandria database"}, "values": {"band_gap_eV": 3.37, "gap_type": "direct", "valence_top_at": "Γ", "conduction_bottom_at": "Γ", "least_direct_gap_eV": 3.37, "band_gap_with_spin_orbit_eV": 3.37}, "ground_state": {"method": "r²SCAN", "program": "dft", "energy_above_hull_meV_per_atom": 2, "band_gap_eV": 2.48, "magnetic_order": "none"}, "notes_on_the_results": {"notes": ["Spin–orbit coupling doesn't change the gap in r²SCAN on this structure, and so is taken not to change HSE06's."]}, "run_times": {"this_property": ["HSE06 single point with band energies (8 atoms, 75 k-points, bands at 4 k-points): 11 s on 16 vCPUs (AMD EPYC).", "r²SCAN+SOC single point with band energies (8 atoms, 75 k-points, with a search for the band edges over many further k-points): 17 s on 16 vCPUs (Intel Xeon).", "Together these used 7.5 vCPU-minutes.", "Of these, the runs added for a study of the band edges with spin–orbit coupling (methods run: r²SCAN+SOC) used 4.5 vCPU-minutes.", "A calculation may also rest on runs that weren't added for it."]}}